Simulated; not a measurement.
{"formula": "CrMn2Fe", "space_group": "Fm-3m", "property": "magnetic ground state among collinear orders", "method": {"name": "r²SCAN", "program": "dft", "known_error": "On metals of V to Ni other than oxides and halides in our tests, it told rightly whether a magnet has a net moment or is an antiferromagnet in 82 of 96, made strong magnets' net moments 14% too large on average, and gave moments to 13 of 22 that have no magnetic order. Its competing phases and elements may have used any of our builds. Put on one zero, their energies agreed within 0.13 meV per atom in nine of ten, but about one magnetic run in fifty ended in another state."}, "notes": ["The moments are spins alone, and a site's is that within a sphere whose radius is about 0.4 of its atom's shortest bond.", "The polarisation is averaged over about 0.1 eV.", "Moments that are too large can reverse the polarisation's sign, as they do in iron.", "r²SCAN puts the magnetic metals Cr, Fe and Co too low in energy beside many of their compounds, so one that has been made can seem unstable, most of all where that element is among its competing phases.", "In our tests r²SCAN made most magnetic metals' net moments too large, a few by over half. A weak moment can be several times too large, and even a large one may not be real.", "r²SCAN's large moments on Mn made several metals' volumes over 5% too large in our tests."], "caution": "Some of these results are doubtful; see the notes after them.", "structure": {"cell": {"a": 5.856}, "sites": [["Cr", "4a", 0, 0, 0], ["Mn", "8c", 0.25, 0.25, 0.25], ["Fe", "4b", 0.5, 0.5, 0.5]], "relaxed_in": "r²SCAN", "starting_structure": "a calculated one from the Alexandria database"}, "values": {"magnetic_order": "ferrimagnetic", "kind_of_order_is_decided_in_this_method": true, "net_moment_μB_per_formula_unit": 4.02, "magnetisation_T": 0.93, "site_moments_μB": {"Cr": -2.88, "Mn": 3.24, "Fe": 0.82}, "spin_polarisation_at_fermi_level_percent": 88, "list_of_orders": [{"order": "the ground state's order (spins opposed in all of the Cr–Mn pairs at 2.54 Å, none of the Fe–Mn pairs at 2.54 Å and all of the Cr–Fe pairs at 2.93 Å)", "energy_meV_per_magnetic_atom": 0}, {"order": "Cr and Fe opposed to Mn (spins opposed in all of the Cr–Mn pairs at 2.54 Å, all of the Fe–Mn pairs at 2.54 Å and none of the Cr–Fe pairs at 2.93 Å) (2.5 μB on Fe)", "energy_meV_per_magnetic_atom": 198}, {"order": "spins opposed in half of the Cr–Mn pairs at 2.54 Å, half of the Fe–Mn pairs at 2.54 Å and 1/3 of the Cr–Fe pairs at 2.93 Å (2.2 μB on Cr and 2.7 μB on Fe)", "energy_meV_per_magnetic_atom": 232}]}, "ground_state": {"method": "r²SCAN", "program": "dft", "energy_above_hull_meV_per_atom": 48}, "notes_on_the_results": {"notes": ["By their coarse meshes of k-points, the list's energies can be several meV off.", "Spins are opposed in all of the Cr–Mn pairs at 2.54 Å and in none of the Fe–Mn pairs at 2.54 Å.", "This is the lowest state found from 16 collinear starts. The list's distances and energies, per Cr or Mn or Fe atom, are from rougher runs with fewer k-points, on the structure relaxed from parallel spins. Some spins of a parallel start turned over by themselves, so there is no relaxed parallel state to compare with. The list leaves out further states, from +266 up.", "It isn't a half-metal: the minority spin has a gap of 0.23 eV, but the Fermi level lies 0.12 eV below it."]}}